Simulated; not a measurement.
{"formula": "PdZrF6", "space_group": "R-3", "property": "altermagnetism and spin splitting", "method": {"name": "r²SCAN", "program": "dft", "known_error": "Its classing of a given order agreed with a second analysis for all 137 antiferromagnets in our tests, so it is as sure as the calculated order and structure."}, "notes": ["The remaining notes are on the crystal's structure and ground state.", "r²SCAN can choose the wrong magnetic order, or give one to a crystal that really has none."], "caution": "The crystal's structure or ground state is in some doubt; see the notes after the results.", "values": {"is_altermagnet": false, "largest_spin_moment_within_a_sphere_μB": 1.47}, "structure": {"cell": {"a": 5.393, "c": 14.728}, "sites": [["Pd", "3a", 0, 0, 0], ["Zr", "3b", 0, 0, 0.5], ["F", "18f", 0.0122, 0.3824, 0.2462]], "relaxed_in": "r²SCAN", "starting_structure": "a calculated one from the Materials Project"}, "ground_state": {"method": "r²SCAN", "program": "dft", "energy_above_hull_meV_per_atom": 40, "magnetic_order": "antiferromagnetic"}, "notes_on_the_results": {"notes": ["In the calculated order, spins are opposed in 2/3 of the Pd–Pd pairs at 5.39 Å and in 1/3 at 5.81 Å. The real crystal's pattern can be another.", "It isn't an altermagnet, since a translation takes one spin's atoms to the other's, which makes the two spins' bands the same at every k-point. None of the orders that were searched is one.", "The remaining notes are on the crystal's structure and ground state.", "Without a U, the gap in r²SCAN of a compound with moments on an open d shell can be several times too narrow."]}}